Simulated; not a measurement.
{"material": "amorphous Ta₅₉La₄₁ oxide", "nominal_atomic_percent": {"La": 13.27, "O": 67.64, "Ta": 19.09}, "how_its_cells_were_made": "The learned potential PET-MAD-S 1.6 cooled 6 melts of about 99 atoms (starting temperature 4400 to 4500 K) at 97 to 99 K/ps, with its pressure corrected to DFT's, to 45% of their starting temperature, and then to 300 K in a few ps. VASP, in r²SCAN+rVV10 without spin, then relaxed each glass's atoms and volume at 0 K. Springs kept the hot anions from pairing. So fast a quench leaves more disorder than a real glass has, and the composition may really crystallise or unmix.", "cell": "Number 1 of 6. One cell's values scatter about the glass's.", "atoms_in_the_cell": {"La": 13, "O": 67, "Ta": 19}, "structure": {"method": "A learned potential's quench, last relaxed in r²SCAN+rVV10 by our DFT code.", "cubic_cell_side_angstrom": 11.223, "positions_angstrom": {"La": [[7.97, 7.66, 8.03], [4.02, 8.2, 7.53], [0.06, 6.68, 2.15], [7.56, 6.48, 0.55], [6.16, 5.31, 5.58], [0.38, 2.13, 4.64], [3.67, 0.54, 5.62], [3.21, 0.5, 9.92], [8.6, 0.04, 2.0], [9.86, 0.77, 9.75], [6.56, 2.34, 11.12], [8.18, 11.0, 6.26], [4.08, 5.78, 2.41]], "O": [[10.57, 10.67, 5.87], [9.47, 1.53, 7.35], [7.37, 3.18, 5.09], [1.22, 4.78, 11.08], [8.24, 4.98, 6.92], [1.74, 7.95, 8.72], [4.52, 9.43, 5.41], [1.68, 2.19, 10.35], [4.81, 3.02, 9.62], [3.82, 8.4, 2.54], [7.73, 3.95, 1.73], [3.75, 1.52, 7.74], [6.13, 7.54, 3.9], [8.64, 7.75, 2.18], [3.72, 7.88, 9.97], [2.02, 1.03, 1.41], [10.89, 8.94, 7.8], [5.18, 9.87, 11.07], [1.84, 5.66, 3.3], [0.24, 11.2, 3.32], [3.31, 5.4, 9.39], [2.02, 3.65, 5.54], [6.28, 4.96, 10.43], [10.19, 3.71, 6.05], [2.52, 1.59, 3.79], [0.68, 0.05, 8.92], [0.33, 3.08, 1.98], [2.56, 6.97, 0.73], [5.75, 0.65, 9.35], [0.37, 6.05, 5.52], [7.51, 8.45, 10.37], [5.72, 6.38, 7.9], [8.92, 6.18, 9.7], [0.76, 8.93, 2.65], [4.47, 1.32, 0.62], [8.33, 10.44, 8.56], [9.89, 5.09, 0.74], [9.11, 2.17, 3.28], [0.15, 7.03, 10.87], [2.38, 6.62, 6.7], [10.09, 4.83, 3.53], [10.76, 10.79, 0.58], [2.77, 10.2, 7.54], [9.38, 2.2, 0.51], [0.54, 5.83, 8.66], [5.96, 4.67, 3.25], [1.08, 8.81, 5.73], [9.17, 9.96, 3.93], [5.32, 3.86, 7.32], [7.85, 8.72, 5.88], [5.02, 2.33, 3.74], [1.41, 0.75, 6.18], [7.43, 2.7, 8.6], [10.16, 7.76, 4.29], [5.36, 7.19, 0.91], [6.8, 1.47, 2.13], [6.87, 9.83, 3.29], [9.9, 6.76, 6.94], [3.33, 3.48, 1.6], [10.04, 3.66, 9.18], [4.35, 10.96, 3.11], [8.15, 6.29, 4.66], [6.05, 0.97, 6.43], [5.98, 9.29, 8.27], [7.8, 0.13, 10.99], [4.02, 5.82, 4.8], [2.43, 9.79, 0.5]], "Ta": [[3.88, 1.47, 2.44], [1.72, 3.14, 0.68], [2.02, 6.68, 10.11], [4.04, 8.51, 0.49], [9.73, 5.47, 5.39], [8.99, 3.33, 7.65], [0.52, 7.32, 7.22], [9.59, 3.43, 1.92], [5.1, 9.19, 3.68], [6.83, 3.0, 3.35], [5.54, 1.98, 7.93], [5.07, 4.86, 9.02], [8.07, 8.19, 3.96], [1.04, 10.6, 1.59], [11.03, 9.49, 4.38], [0.9, 10.48, 7.27], [2.21, 5.41, 5.17], [10.51, 5.41, 10.12], [6.78, 10.1, 9.8]]}}, "density": {"method": "The volume that VASP's r²SCAN+rVV10 gave after the learned potential's quench.", "known_error": "It was 4% from the measured density (root mean square) in 45 oxide glasses and dense films.", "g_per_cm3": 7.42}, "thermal_conductivity": {"method": "Calculated by the harmonic theory of Allen and Feldman, in r²SCAN+rVV10 without spin, by our plane-wave PAW DFT code. That relaxed the cell's atoms again at its volume, to 0.003 eV/Å, and found its force constants by perturbation theory, at 500 eV and Γ. They were interpolated to 4×4×4 wavevectors, with the long-ranged forces of the Born charges. A mode's diffusivity sums its couplings to the others by the heat flux, and we gave that sum's delta function a Gaussian's standard deviation of 1 meV, which is four spacings of the lower half of the modes. The modes have Bose–Einstein statistics, and the structure is frozen at every temperature. Anharmonicity, the long free paths of sound waves, any electrons' heat and a film's interfaces are left out.", "known_error": "It usually reads low, and it failed its check on films. For about 55 bulk oxide glasses at room temperature, it gave a median 0.8 of the measured value, and 0.65 to 1.1 for eight in ten. About a quarter of those were measured as diffusivities, which we multiplied by our own heat capacities. For 19 oxide and nitride films the median was 0.8 too, but that range was 0.5 to 1.6, and it predicted the changes between one laboratory's films no better than assuming none. In–Zn and In–Ga–Zn oxides read 0.45 to 0.75, and no oxide of Hf or Zr could be checked. Other temperatures are nearly unchecked, and the cold values can be much lower still, as Si₃N₄'s was at 100 K.", "at_300_k_w_per_m_k": 0.704, "along_x_y_and_z_at_300_k_w_per_m_k": [0.737, 0.685, 0.69], "by_temperature_w_per_m_k": {"100 K": 0.379, "150 K": 0.502, "200 K": 0.592, "250 K": 0.657, "300 K": 0.704, "400 K": 0.764, "500 K": 0.797, "600 K": 0.818}}, "dielectric_response": {"method": "Perturbation theory in r²SCAN+rVV10 by our DFT code, on a shifted 2×2×2 mesh, with the ions' part from the harmonic modes at Γ. One soft mode can dominate that part in a cell.", "known_error": "These weren't themselves checked against measurements. In 356 oxide cells both constants were a median 2% above those of a method in VASP, whose static constant erred by about 25% against measured oxides. That one was 1.6 to 1.8 times too high for five of nine films with much La or Zr, and only 0.4 to 0.6 of the four highest measured constants, those of Nb₂O₅, SrTa₂O₆, LaLuO₃ and a bismuth borate.", "electronic_dielectric_constant": 4.27, "static_dielectric_constant": 22.4, "mean_born_charges_e": {"La": 4.41, "O": -2.48, "Ta": 5.73}}, "run_times": ["r²SCAN+rVV10 relaxation, perturbation theory with a field and Allen–Feldman sums in our DFT code (99 atoms): 614 s on 16 vCPUs (AMD EPYC)."]}